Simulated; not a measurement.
{"formula": "K2GeSe3", "space_group": "P-1", "property": "point defect", "of": {"defect": "interstitial Se"}, "method": {"name": "r²SCAN+rVV10 supercell at one k-point, searched from several starting structures in PBEsol, corrected for its size, and set against HSE06's band edges", "program": "VASP 6.6.1, with our DFT code for the band edges and the permittivity, and pydefect 0.10.1 for the correction", "known_error": "This sort of defect wasn't checked systematically, but donors' levels deeper than 0.1 eV were 0.4 eV from measured ones on average, and anion vacancies' 0.6 eV; formation energies were 0.5 eV off for Schottky and Frenkel pairs, nearly all in halides, and a like calculation of neutral oxygen vacancies was 0.8 eV off."}, "notes": ["Charges from +2 to −2 were calculated, in a supercell of 48 atoms whose images lie 11.6 Å apart. There, at one mean-value k-point, away from Γ, VASP relaxed 16 defect structures with PBEsol, and then, with r²SCAN+rVV10, the best at each charge that the defect held. A relaxation stops, often at its first step in the second functional, once it is predicted to gain under 4 meV more in the first or 8 meV in the second, and that gain is counted. One that runs out of steps may have up to 50 meV left. The size correction (after Kumagai and Oba) uses a static permittivity of 6.7 to 8.1 by axis.", "Each charge's spin was chosen at a k-point that splits degenerate levels, and in PBEsol unless another came close there, so a higher one may be the true one. Only its likeliest places were calculated, so a lower one may have been missed. Only the nearest neighbours are listed, so longer bonds may be left out.", "The remaining notes are on the crystal's structure and ground state.", "The gap in r²SCAN+rVV10 is typically 20 to 30% too narrow, by our tests."], "caution": "Some of these results are doubtful; see the notes after them.", "structure": {"cell": {"a": 6.811, "b": 7.371, "c": 8.497, "alpha": 74.47, "beta": 72.64, "gamma": 66.77}, "sites": [["K", "2i", 0.1004, 0.2023, 0.1176], ["K", "2i", 0.3563, 0.5368, 0.3146], ["Ge", "2i", 0.3594, 0.0596, 0.6872], ["Se", "2i", 0.1564, 0.3874, 0.716], ["Se", "2i", 0.2761, 0.9552, 0.4705], ["Se", "2i", 0.3708, 0.8132, 0.921]], "relaxed_in": "r²SCAN+rVV10", "starting_structure": "a calculated one from the Materials Project"}, "values": {"stable_charges": null, "transition_levels": null, "formation_energy_with_fermi_level_at_valence_band_top_eV": null, "formation_energy_with_fermi_level_in_mid_gap_eV": null}, "ground_state": {"method": "r²SCAN+rVV10", "program": "our DFT code", "energy_above_hull_meV_per_atom": 0, "magnetic_order": "none"}, "notes_on_the_results": {"notes": ["The band edges are HSE06's, by our DFT code, 2.7 eV apart. Aligned by the mean electrostatic potential, HSE06's valence-band top lies 0.32 eV below r²SCAN+rVV10's, and its conduction-band bottom 0.32 eV above r²SCAN+rVV10's, whose gap is 2.03 eV with the supercell's settings. Unless it is said below, a deep level stays put while those edges move, so its depth changes by that edge's shift.", "The defect's levels aren't settled, since at a charge of −2 the whole cell rearranged. Started from the same rearrangement, the perfect supercell gains nothing that matters in PBEsol, so the rearrangement is the defect's own, and reaches too far for this cell.", "The study goes on without counting those runs of the defect, so none of the numbers below is settled. As the Fermi level rises through the gap, the defect's charge goes from +2 to +1, then 0, then −2. (+2/+1) lies 0.42 eV above the valence-band top and 2.24 eV below the conduction-band bottom. (+1/0) lies 0.56 eV above the valence-band top and 2.11 eV below the conduction-band bottom. (0/−2) lies 2.54 eV above the valence-band top and 0.13 eV below the conduction-band bottom. It takes more than one electron at once (negative U), and there the charge −1 lies 0.13 eV higher with its hole self-trapped (and its self-interaction taken out).", "At a charge of −2, it has 1 Se at 2.38 Å, and one Se atom has moved 1.0 Å away from it. At a charge of 0, it has 1 Se at 2.36 Å, and one Se atom has moved 1.2 Å away from it. At a charge of +1, with one unpaired electron and 46% of the atoms' spin on one Se, it has 2 Se at 2.40 to 2.87 Å, and one K atom has moved 0.9 Å away from it. At a charge of +2, it has 3 Se at 2.51 to 2.81 Å, and one K atom has moved 1.0 Å away from it.", "Formation energy, not settled: 0.97 eV with the Fermi level in mid-gap (−0.01 eV at the valence-band top and 0.71 eV at the conduction-band bottom), under the conditions of growth that favour the defect most, with a chemical potential, counted from the element at 0 K, of −0.13 eV for Se, in equilibrium with solid K₂GeSe₄ from the Materials Project. Under the conditions that favour it least, it costs 0.37 eV more. Where the energy is below zero, the defect would form until it had moved the Fermi level.", "At a charge of +1 the defect can capture an electron from the conduction-band bottom, which frees 2.11 eV. Its luminescence isn't settled, since its levels aren't, so these numbers are only for information. The atoms then move, by 10.2 amu^½ Å in mass-weighted distance, and give 0.62 eV to phonons, so the emission peaks at 1.48 eV. Of that relaxation, 0.19 eV is the correction for the cell's size, mostly for the ions' polarisation beyond it. The motion and its forces are only those within the cell. By the forces that set off that motion, the phonons' mean energy is 16 meV, and so the Huang–Rhys factor is 38. That makes the band 0.24 eV wide at half its height in the cold, and 0.43 eV at 300 K. The two states' parabolas cross 0.88 eV up, which is the classical barrier to capture without light. Any error in HSE06's gap passes into these energies.", "At a charge of −2 at least one starting structure didn't settle, or rearranged the whole cell, and is left out. That near the conduction-band bottom, and at so high a charge, (0/−2) may not lie in the gap at all, given the error of the correction for the cell's size.", "These further numbers aren't settled. Another state at a charge of −2 isn't counted, since the whole cell rearranged. If it is counted, then by r²SCAN+rVV10's own states, at +2, +1, 0, −1 and −2, without the trapped one, (0/−2) lies 0.36 eV below the conduction-band bottom."]}, "run_times": {"this_property": ["Our DFT code, r²SCAN single point, 2 runs (12 atoms): 11 s (36 k-points) and 33 s (120 k-points) on 4 vCPUs (Intel Xeon 6975P-C).", "Our DFT code, r²SCAN single point with band energies, 2 runs (12 atoms): 13 s (60 k-points, bands at 4 k-points) and 25 s (36 k-points, bands at 106 k-points) on 4 vCPUs.", "Our DFT code, r²SCAN single point with band energies, 2 runs (12 atoms, 36 k-points): 9 s (bands at 45 k-points) and 24 s (bands at 53 k-points) on 16 vCPUs (AMD EPYC).", "Our DFT code, HSE06 single point with band energies (12 atoms, 36 k-points, bands at 3 k-points): 1.9 min on 32 vCPUs (AMD EPYC).", "Our DFT code, r²SCAN DFPT Γ-point phonons, permittivity and Born charges with their ground state (12 atoms, 48 k-points, further k-points of its own for the field's response): 46 s on 16 vCPUs (AMD EPYC).", "pydefect, finite-size charge corrections, 22 runs: 1 to 3 s each on 4 vCPUs (AMD EPYC), summing to 46 s.", "Its runs, timed or not, include those on the perfect crystal, and any on an element, but not those behind its hull of competing phases."]}}